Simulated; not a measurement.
{"formula": "Bi4Si3O12", "space_group": "I-43d", "property": "core-level shift in X-ray photoemission", "of": {"line": "Si 2p", "reference": "silicon, in space group 227"}, "method": {"name": "r²SCAN without spin–orbit coupling, with a core electron taken out of one atom in a supercell of 38 atoms, and the valence electrons relaxed (ΔSCF). Our own script subtracts the reference crystal's result", "program": "VASP 6.6.1, with our DFT code and pydefect 0.10.1 for a charged supercell's images", "known_error": "In our tests on 16 lines of oxides with a gap, 11 shifts were 0.4 to 1.5 eV above the measured ones, by 1.1 on average, and the others, which were Ti's and those of the narrow-gap Bi₂O₂Se, were up to 0.8 below them."}, "notes": ["The hole leaves the supercell charged. The screening part includes a correction of +0.65 eV for its periodic images, with the electrons' permittivity of 3.9 that our DFT code gives in r²SCAN.", "Where Si is bonded to oxygen or fluorine, as here, its line is less sure than usual. In our tests on oxides, a second code's shifts differed from VASP's by 0.3 to 0.5 eV.", "Counted from the valence band's top, as the known error's measurements of such crystals are too, a shift tells as much of that top as of the atom's charge. Counted from the Fermi level, as most spectra are, the line would lie higher by up to that top's real distance from the conduction band. The top is r²SCAN's, whose error differs between kinds of state, so a small shift between two crystals with unlike tops may be the functional's.", "The reference is counted from its valence band's top, so the shift is higher than it would be from its Fermi level, by up to its gap. The reference's hole is corrected for its periodic images, and that is subtracted with it.", "A positive shift is a higher binding energy than the reference's. The initial-state part is from the level's depth in the ground state, and the screening part is positive where the hole is screened less well than in the reference. Satellites, vibrations and surfaces are left out.", "The level's depth is from the crystal's own cell, and the screening part from two runs of the supercell with the same settings, with the hole and without. There the hole's atom is a species of its own, and the others may have softer PAW files.", "The reference was calculated at its measured structure.", "The remaining notes are on the crystal's structure and ground state.", "With spin–orbit coupling a gap in r²SCAN is usually too narrow, so it needn't be nearer the real one than the gap without."], "caution": "The crystal's structure or ground state is in some doubt; see the notes after the results.", "structure": {"cell": {"a": 10.312}, "sites": [["Bi", "16c", 0.0839, 0.0839, 0.0839], ["Si", "12a", 0.375, 0, 0.25], ["O", "48e", 0.0379, 0.1178, 0.6904]], "relaxed_in": "r²SCAN", "starting_structure": "a measured one from the Crystallography Open Database"}, "values": {"binding_energy_from_the_valence_band_top_eV": 99.38, "binding_energy_shift_eV": 0.59, "initial_state_part_eV": -1.24, "screening_part_eV": 1.83, "counted_from": "the valence band's top", "reference_counted_from": "the valence band's top"}, "ground_state": {"method": "r²SCAN", "program": "our DFT code", "energy_above_hull_meV_per_atom": 0, "magnetic_order": "none"}, "notes_on_the_results": {"notes": ["The remaining notes are on the crystal's structure and ground state.", "The ground state's band edges weren't searched for again with spin–orbit coupling, so its gap with that may be too wide.", "Without spin–orbit coupling, a wide gap in r²SCAN of an oxide of Bi is typically within about 10% of the measured edge of absorption."]}, "run_times": {"this_property": ["Our DFT code, r²SCAN DFPT permittivity and Born charges with their ground state (38 atoms, 3×3×3 k-mesh, 3×3×3 k-mesh for the density and further k-points of its own for the field's response): 31 s on 16 vCPUs (AMD EPYC).", "Our DFT code, r²SCAN DFPT permittivity and Born charges with their ground state (2 atoms, 9×9×9 k-mesh, 9×9×9 k-mesh for the density and further k-points of its own for the field's response): 3 s on 4 vCPUs (AMD EPYC).", "pydefect, image-charge correction, 2 runs: 1 to 2 s each on 4 vCPUs (AMD EPYC).", "Its runs, timed or not, include those on its reference."]}}